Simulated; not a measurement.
{"formula": "Hf2Cr4Si5", "space_group": "Ibam", "property": "Bader charges", "method": {"name": "r²SCAN, with Bader's analysis of the density", "program": "our DFT code", "known_error": "In our tests on over 100 crystals, our DFT code's and VASP's mean charges of an element differed by 0.01 e in the median, and by about 0.3 e at most, in perchlorates, where our DFT code's match a calculation with all the electrons."}, "notes": ["Sites are numbered by element in the order of the structure's list, and are given only where an element's atoms differ by 0.05 e or more.", "A Bader charge is not an oxidation state: in a salt it's usually smaller, and in an alloy it also counts how the atoms share the space.", "Our own script averages the atoms' charges, and gives any maximum of the density on a bond between two like atoms of a non-metal or metalloid to those atoms.", "Electrons between the atoms, as in an electride, count as an atom's unless the density has a maximum there.", "The values leave out spin–orbit coupling.", "The remaining notes are on the crystal's structure and ground state.", "r²SCAN can give a metal moments that are too large, or that the real one lacks, and can choose the wrong order."], "caution": "The crystal's structure or ground state is in some doubt; see the notes after the results.", "structure": {"cell": {"a": 7.608, "b": 16.054, "c": 4.935}, "sites": [["Hf", "8j", 0.1217, 0.1418, 0], ["Cr", "8g", 0, 0.3089, 0.25], ["Cr", "8j", 0.2467, 0.4388, 0], ["Si", "4a", 0, 0, 0.25], ["Si", "8j", 0.0748, 0.5636, 0], ["Si", "8j", 0.2064, 0.7883, 0]], "relaxed_in": "r²SCAN", "starting_structure": "a calculated one from the Materials Project"}, "values": {"mean_charges_e": {"Hf": 1.44, "Cr": 0.47, "Si": -0.95}, "charges_of_unlike_sites_e": {"Si1": -1.07, "Si2": -0.67, "Si3": -1.16}, "mean_basin_volumes_Å3": {"Hf": 13.0, "Cr": 11.0, "Si": 16.1}}, "ground_state": {"method": "r²SCAN", "program": "our DFT code", "energy_above_hull_meV_per_atom": 0, "magnetic_order": "antiferromagnetic"}, "notes_on_the_results": {"notes": ["The remaining notes are on the crystal's structure and ground state.", "In its magnetic order, a distortion shifts atoms by up to 0.03 Å, which is averaged out in the structure that is given."]}, "run_times": {"this_property": ["Our DFT code, r²SCAN single point with Bader charges (22 atoms, 320 k-points, spin-polarised): 4.6 min on 16 vCPUs (AMD EPYC)."]}}